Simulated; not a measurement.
{"material": "amorphous Ta₀.₈Nd₀.₂O₂.₃ on 4H-SiC", "family": "amorphous insulators on GaN and silicon carbide", "design": {"channel": "4H-SiC", "host": "Ta", "guest": "Nd", "share": 0.2, "nitrogen": 0}, "what": "one cell of amorphous Ta₀.₈Nd₀.₂O₂.₃", "formula": "Nd6Ta24O69", "method": "Quenched from the melt with the learned potential PET-MAD, which also gave the vibrations, and relaxed with its cell in r²SCAN (our DFT code). The gap with vibrations is from one snapshot, so its difference from the gap at rest is noisy. A gap is at Γ. It passes over one filled level for every 20 anions, and up to as many empty ones that are spread over fewer than ten atoms. The optical permittivity is from r²SCAN in VASP.", "check_against_measurements": {"summary": "Barriers for holes were compared with 18 photoemission values from three groups, mostly of simple oxides on GaN. A change of insulator within one group's values was 0.63 eV off, against 1.03 eV for predicting no change, but among the metal oxides alone it was hardly better than predicting no change. Barriers for electrons failed the same check (1.6 eV off, no better than no change), and oxynitrides, the interface's own dipole and the other properties are unchecked.", "properties": {"barrier for holes": {"bar": "missed, with an error in a change of 0.63 eV, where 0.5 was allowed and predicting no change gives 1.03", "least_change_taken_as_resolved": "0.65 eV"}}, "failed": {"barrier for electrons": "an error in a change of 1.63 eV, against a bar of 0.50 and 1.60 for predicting no change"}}, "known_limit": "Against 12 measured cases on GaN and SiC, ten of this method's conduction edges were within about 0.8 eV, as often high as low. MgO's was about 3 eV too low, and that of an oxide of Al and Ti 1.5 eV too high. So a change in the barrier for electrons between insulators was no better than predicting none. Where our DFT code holds a lanthanide's 4f shell in the core, it uses pslibrary's PAW files with an added f projector. That projector was set by agreement with VASP, so a repeat in VASP isn't wholly independent.", "caveats": ["The learned potential treated Nd as La. DFT has Nd with its 4f shell in the core, so the edges leave out any 4f levels.", "By our own rule, a cell is partly crystallised if its cations' strongest Bragg peak is over half a perfect crystal's. Glassy ones have 0.15 to 0.4 of it, and some lie between.", "The hybrid's gaps of these glasses can miss those of real films by about 2 eV either way. Silica's is 9.9 eV against a measured 8.9 (Afanas'ev and Stesmans, 2000), and MgO's barriers on GaN are 2.3 eV for holes and 0.1 for electrons, against a measured 1.2 and 2.8 (Supardan and colleagues, 2019)."], "quench_ps": 14.7, "partly_crystallised": false, "density_g_cm3": 7.261, "optical_permittivity_zz": 3.972, "gap_ev": {"r2scan": 4.093, "hse06": 5.17, "dielectric_dependent_pbe0": 5.957, "dielectric_dependent_pbe0_with_vibrations": 5.643}, "cations": {"Nd": {"anions_around": 7.5, "median_bond_angstrom": 2.466}, "Ta": {"anions_around": 5.708, "median_bond_angstrom": 1.965}}, "largest_force_left_ev_angstrom": 0.018, "structure_from_learned_potential": {"lattice_angstrom": [[11.364, 0.0, 0.0], [0.0, 11.364, 0.0], [0.0, 0.0, 11.364]], "sites_fractional": [["O", 0.1773, 0.2617, 0.7814], ["Ta", 0.9907, 0.3878, 0.6962], ["Ta", 0.8978, 0.7814, 0.7292], ["Ta", 0.1784, 0.4801, 0.0236], ["O", 0.1508, 0.1347, 0.1665], ["O", 0.2619, 0.5268, 0.8694], ["O", 0.7728, 0.5826, 0.2635], ["Ta", 0.0623, 0.9184, 0.3679], ["Nd", 0.9644, 0.2373, 0.3471], ["O", 0.4507, 0.0317, 0.6209], ["O", 0.8649, 0.9223, 0.8126], ["O", 0.5332, 0.928, 0.0303], ["Ta", 0.6126, 0.0785, 0.6494], ["Ta", 0.5698, 0.3378, 0.8949], ["O", 0.9358, 0.3253, 0.1512], ["O", 0.0078, 0.2893, 0.5684], ["O", 0.7969, 0.6949, 0.8168], ["O", 0.5262, 0.2102, 0.0123], ["Ta", 0.3581, 0.6157, 0.2478], ["O", 0.7216, 0.0523, 0.9393], ["Ta", 0.7978, 0.7531, 0.2148], ["Nd", 0.8051, 0.5908, 0.4847], ["O", 0.5779, 0.9549, 0.7861], ["O", 0.6234, 0.397, 0.7462], ["O", 0.8837, 0.4969, 0.6585], ["O", 0.6878, 0.9808, 0.529], ["O", 0.4602, 0.7881, 0.6625], ["O", 0.0272, 0.4331, 0.9393], ["O", 0.3816, 0.0328, 0.8777], ["Ta", 0.1977, 0.672, 0.8037], ["O", 0.1083, 0.8164, 0.4814], ["O", 0.9419, 0.1691, 0.9824], ["Ta", 0.9284, 0.4996, 0.2034], ["O", 0.0116, 0.6112, 0.4786], ["O", 0.4088, 0.4919, 0.661], ["O", 0.0966, 0.9308, 0.9787], ["O", 0.2992, 0.5882, 0.0986], ["Ta", 0.164, 0.6436, 0.476], ["O", 0.6922, 0.9031, 0.196], ["O", 0.3821, 0.0272, 0.1818], ["O", 0.5714, 0.4768, 0.9913], ["O", 0.2982, 0.2967, 0.5919], ["Ta", 0.876, 0.1006, 0.832], ["O", 0.0147, 0.0556, 0.4475], ["O", 0.2079, 0.6655, 0.3168], ["O", 0.8833, 0.8347, 0.065], ["Nd", 0.1522, 0.1264, 0.602], ["O", 0.4044, 0.3415, 0.8428], ["O", 0.0258, 0.0812, 0.7736], ["Nd", 0.5984, 0.243, 0.3415], ["O", 0.2227, 0.9984, 0.3772], ["O", 0.5229, 0.5678, 0.2253], ["Ta", 0.3856, 0.9288, 0.7409], ["O", 0.0556, 0.7319, 0.7411], ["O", 0.7327, 0.3097, 0.947], ["O", 0.4348, 0.7832, 0.2302], ["O", 0.3941, 0.6539, 0.4361], ["O", 0.1829, 0.2377, 0.385], ["O", 0.5698, 0.1799, 0.7952], ["Ta", 0.2824, 0.3842, 0.7387], ["O", 0.5955, 0.5816, 0.5726], ["O", 0.2299, 0.3324, 0.0314], ["O", 0.2395, 0.9653, 0.688], ["O", 0.5895, 0.221, 0.566], ["O", 0.5667, 0.0116, 0.3311], ["Ta", 0.0489, 0.8083, 0.0669], ["Ta", 0.4372, 0.6439, 0.5894], ["Ta", 0.3047, 0.3559, 0.4203], ["O", 0.2094, 0.4794, 0.4768], ["O", 0.9232, 0.4362, 0.3528], ["Nd", 0.7107, 0.8344, 0.9406], ["O", 0.7823, 0.1165, 0.3442], ["O", 0.2553, 0.6665, 0.6326], ["Ta", 0.51, 0.9198, 0.196], ["O", 0.8237, 0.4897, 0.0624], ["Ta", 0.8927, 0.3361, 0.9847], ["O", 0.7083, 0.3966, 0.4848], ["Ta", 0.5827, 0.4049, 0.5844], ["O", 0.6901, 0.6943, 0.097], ["O", 0.1135, 0.6813, 0.9678], ["Ta", 0.7314, 0.9606, 0.3699], ["O", 0.6664, 0.3702, 0.205], ["O", 0.9068, 0.2883, 0.8056], ["O", 0.8455, 0.7763, 0.5809], ["O", 0.1091, 0.8664, 0.2107], ["O", 0.3047, 0.7862, 0.8327], ["O", 0.0905, 0.4976, 0.1657], ["Ta", 0.2688, 0.115, 0.2731], ["O", 0.7732, 0.1163, 0.7048], ["O", 0.4706, 0.3857, 0.4582], ["O", 0.7275, 0.7764, 0.3691], ["Ta", 0.6496, 0.5156, 0.1358], ["Ta", 0.5521, 0.0714, 0.9264], ["Nd", 0.1668, 0.1289, 0.9507], ["O", 0.1338, 0.4798, 0.7075], ["O", 0.8964, 0.8983, 0.3148], ["O", 0.3909, 0.2246, 0.32], ["O", 0.3275, 0.4553, 0.2882], ["O", 0.9546, 0.678, 0.1962]]}, "structure_after_r2scan": {"lattice_angstrom": [[11.16, -0.076, 0.111], [-0.076, 11.236, -0.256], [0.111, -0.256, 11.519]], "sites_fractional": [["O", 0.1873, 0.2508, 0.7844], ["Ta", 0.9738, 0.414, 0.6715], ["Ta", 0.866, 0.7197, 0.7289], ["Ta", 0.1901, 0.4806, 0.0296], ["O", 0.1485, 0.1402, 0.1659], ["O", 0.2609, 0.5264, 0.8663], ["O", 0.7804, 0.5821, 0.2611], ["Ta", 0.0671, 0.9201, 0.3658], ["Nd", 0.9718, 0.239, 0.3362], ["O", 0.4556, 0.0315, 0.6204], ["O", 0.8672, 0.88, 0.8204], ["O", 0.5298, 0.9235, 0.0269], ["Ta", 0.6148, 0.0786, 0.6506], ["Ta", 0.5719, 0.3371, 0.8958], ["O", 0.941, 0.3184, 0.1418], ["O", 0.9918, 0.2979, 0.5543], ["O", 0.7399, 0.6773, 0.8225], ["O", 0.5234, 0.2123, 0.0084], ["Ta", 0.3629, 0.6174, 0.2543], ["O", 0.7229, 0.0418, 0.9429], ["Ta", 0.8026, 0.7514, 0.2104], ["Nd", 0.7947, 0.5973, 0.4669], ["O", 0.5717, 0.9556, 0.7845], ["O", 0.6305, 0.405, 0.7529], ["O", 0.8715, 0.5455, 0.6624], ["O", 0.691, 0.9873, 0.5208], ["O", 0.4572, 0.7916, 0.6619], ["O", 0.0333, 0.448, 0.9643], ["O", 0.3742, 0.0392, 0.8803], ["Ta", 0.19, 0.6715, 0.8071], ["O", 0.1035, 0.822, 0.4816], ["O", 0.9477, 0.1681, 0.955], ["Ta", 0.9396, 0.493, 0.1959], ["O", 0.0066, 0.6092, 0.4864], ["O", 0.413, 0.4911, 0.663], ["O", 0.091, 0.9399, 0.9783], ["O", 0.3149, 0.5885, 0.1021], ["Ta", 0.1617, 0.6488, 0.481], ["O", 0.6905, 0.9022, 0.193], ["O", 0.3829, 0.0328, 0.1724], ["O", 0.5668, 0.4706, 0.004], ["O", 0.2892, 0.2972, 0.5895], ["Ta", 0.8799, 0.0511, 0.8312], ["O", 0.0162, 0.0609, 0.4417], ["O", 0.2081, 0.6661, 0.3236], ["O", 0.8816, 0.8346, 0.0662], ["Nd", 0.1413, 0.1329, 0.601], ["O", 0.4101, 0.3411, 0.8344], ["O", 0.0258, 0.0699, 0.758], ["Nd", 0.6034, 0.2435, 0.3554], ["O", 0.2288, 0.0007, 0.3713], ["O", 0.5313, 0.5764, 0.2406], ["Ta", 0.3785, 0.9329, 0.7402], ["O", 0.0385, 0.7119, 0.7583], ["O", 0.7367, 0.3049, 0.9398], ["O", 0.4292, 0.7896, 0.2337], ["O", 0.3952, 0.6579, 0.4401], ["O", 0.1816, 0.2411, 0.3826], ["O", 0.579, 0.1776, 0.7988], ["Ta", 0.2818, 0.3805, 0.7419], ["O", 0.5992, 0.5864, 0.5721], ["O", 0.24, 0.33, 0.0249], ["O", 0.2394, 0.9761, 0.6781], ["O", 0.5998, 0.2249, 0.5764], ["O", 0.5658, 0.0217, 0.3275], ["Ta", 0.0513, 0.8148, 0.0655], ["Ta", 0.4363, 0.6443, 0.5904], ["Ta", 0.3088, 0.3583, 0.4225], ["O", 0.2099, 0.4836, 0.4787], ["O", 0.9238, 0.437, 0.3436], ["Nd", 0.7063, 0.8265, 0.9527], ["O", 0.7881, 0.1242, 0.3413], ["O", 0.2501, 0.6658, 0.6357], ["Ta", 0.5081, 0.9236, 0.1931], ["O", 0.8213, 0.4814, 0.0657], ["Ta", 0.8977, 0.3336, 0.9745], ["O", 0.7176, 0.4011, 0.4934], ["Ta", 0.5877, 0.4098, 0.5956], ["O", 0.692, 0.6871, 0.0984], ["O", 0.1251, 0.6857, 0.9753], ["Ta", 0.732, 0.9663, 0.3627], ["O", 0.6593, 0.365, 0.214], ["O", 0.9199, 0.3373, 0.7988], ["O", 0.8162, 0.7663, 0.5921], ["O", 0.1176, 0.8698, 0.2064], ["O", 0.2937, 0.7976, 0.8286], ["O", 0.1084, 0.4922, 0.1783], ["Ta", 0.2686, 0.119, 0.269], ["O", 0.7831, 0.0933, 0.7145], ["O", 0.4762, 0.3811, 0.4674], ["O", 0.7298, 0.7805, 0.3648], ["Ta", 0.6515, 0.5082, 0.1438], ["Ta", 0.5518, 0.0666, 0.9267], ["Nd", 0.1724, 0.1315, 0.9495], ["O", 0.1261, 0.4743, 0.7082], ["O", 0.8999, 0.9011, 0.3067], ["O", 0.3963, 0.2258, 0.3198], ["O", 0.3342, 0.4557, 0.2937], ["O", 0.9611, 0.6763, 0.1842]]}, "run_times": ["r²SCAN and HSE06 on the channel's crystal in our DFT code (8 atoms): 8 s on 16 vCPUs (Intel Xeon).", "melt, quench and vibrations of the glass with PET-MAD, 6 runs (99 atoms): 1,035 to 1,217 s each on 4 vCPUs (Intel Xeon).", "r²SCAN relaxation of the glass in our DFT code, 6 runs (99 atoms): 221 to 870 s each on 16 vCPUs (AMD EPYC, Intel Xeon).", "levels of the glass in our DFT code, once with HSE06 and twice with dielectric-dependent PBE0, 6 runs (99 atoms): 238 to 509 s each on 16 vCPUs (AMD EPYC, Intel Xeon).", "melt and quench of the insulator on the channel with PET-MAD, 10 runs (279 atoms): 1,312 to 2,189 s each on 16 vCPUs (AMD EPYC).", "r²SCAN relaxation of the stack in our DFT code, 10 runs (375 atoms): 216 to 638 s each on 16 vCPUs (AMD EPYC, Intel Xeon)."]}